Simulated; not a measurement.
{"material": "P6₃/mmc Ru(10-10) on Pm-3m Ti₃AlN(100)", "family": "joints between two conductors", "design": {"substrate": "Ti3AlN", "film": "Ru", "fit": 1}, "method": "One abrupt interface between two stoichiometric slabs in vacuum, at 0 K, with the film strained to the substrate. Indices are on the axes of each space group's standard setting. Each crystal was relaxed beforehand in r²SCAN+rVV10 in VASP. The learned potential PET-MAD ranked its faces and endings, and with D3 chose the arrangement, and but for magnetic metals and some other magnets set the film's thinning and inner displacements and each slab's far face, which DFT holds as they are. r²SCAN+rVV10 in our DFT code (PAW, 480 eV, dipole correction) relaxed up to 6 Å on each side of the interface, and the same atoms of each slab alone, for up to three pairs of endings. The values are those of the pair with the highest work of separation less the cost of its two cuts, which is the potential's less what the bare slabs gain in DFT.", "check_against_measurements": {"summary": "The works were compared with published values for 30 pairs. The 6 pairs of solid elements, whose values rest on estimated surface energies, were 0.27 J/m² off (root mean square), but the 24 of a metal on a carbide, nitride or boride, mostly measured as liquid drops and then raised by 28% (the median by which the solid metals' calculated surface energies exceed their liquids' measured surface tensions), were 1.3 J/m² too high on average, and their differences hardly beat predicting none (1.15 against 1.26 J/m²). The work functions of 41 faces, nearly all of elements, were 0.31 eV off, and 0.11 eV too low on average. Works between other compounds, and the distance, are unchecked. About a fifth of the library was added after this comparison: most of its magnets, ordered alloys and semimetals, every crystal of over 24 atoms, and those with Pr, Nd or a noble gas.", "properties": {"work of separation": {"bar": "missed, with an error in a change of 1.18 J/m², against a bar of 0.45 and 1.44 for predicting no change", "least_change_taken_as_resolved": "1.45 J/m²"}, "contact potential": {"bar": "missed, with an error in a change of 0.41 eV, against a bar of 0.30 and 0.82 for predicting no change", "least_change_taken_as_resolved": "0.45 eV"}}}, "warnings": ["Nothing tests how far the two crystals would react in time, or whether this interface could be grown. Other faces, endings or oxygen contents can give very different values."], "substrate": {"formula": "Ti3AlN", "space_group": "Pm-3m", "lattice_lengths_A": [4.11, 4.11, 4.11], "face": "(100)", "cells_in_the_ending": 1, "outer_planes_before_relaxing": "TiAl, Ti₂N at 2.1 Å", "on_the_relaxed_bare_face": "each element's outermost atom lies at a depth of 0.0 Å for Ti, 0.0 Å for Al and 2.0 Å for N", "bare_work_function_eV": 4.12}, "film": {"formula": "Ru", "space_group": "P6_3/mmc", "lattice_lengths_A": [2.699, 2.699, 4.267], "face": "(10-10)", "cells_in_the_ending": 1, "outer_planes_before_relaxing": "Ru, Ru at 0.8 Å, Ru at 2.3 Å", "note": "The lattice lengths are the unstrained crystal's, and the bare levels the strained film's.", "bare_work_function_eV": 4.81}, "fit": "3 cells of Ru(10-10) on 2 of Ti₃AlN(100), with [0001] along [010], in 33.8 Å² and 60 atoms; the film is strained by +1.5% and −3.7% in the plane and +0.9% along its normal", "values": {"work_of_separation_J_per_m2": 4.64, "shortest_distance_across_A": 2.36, "contact_potential_eV": 0.69}, "standard_errors": {"work_of_separation_J_per_m2": 0.07, "contact_potential_eV": 0.17, "shortest_distance_across_A": 0.04}, "definitions": {"work_of_separation_J_per_m2": "The energy to part the interface into two relaxed slabs, with the film still strained.", "shortest_distance_across_A": "The shortest distance between an atom of the substrate and one of the film.", "contact_potential_eV": "The film's work function less the substrate's, on the bare faces that join.", "standard_errors": "Rough allowances for tied endings, a field in a slab, charge in r²SCAN's bands or a semimetal's gap on the k-mesh. They aren't statistical, and leave out the method's own error."}, "search": ["the learned potential PET-MAD, with D3's dispersion, relaxed 32 placings of 2 pairs of endings, and has a work of separation of 5.03 J/m² for this one", "Ti₃AlN ends, before relaxing and in one cell of its face, in TiAl, Ti₂N at 2.1 Å", "Ru ends, before relaxing and in one cell of its face, in Ru, Ru at 0.8 Å, Ru at 2.3 Å"], "other_endings": ["in the same DFT with Ti₃AlN ending in Ti₂N, TiAl at 2.1 Å, which ranks 0.14 J/m² behind: contact potential +1.03 eV and work of separation 4.50 J/m², with a bare work function of 3.78 eV for Ti₃AlN and Ru–Ti nearest across (its joined cell's furthest atom, of Ti, moved 0.64 Å)", "another pair of endings ties with the first, in this ranking or in the potential's alone, so its values could have come first"], "bonding": "shortest distance across 2.36 Å (Ru–Al, the film's atom first); contacts within 1.17 times their covalent radii and 0.7 Å of both atoms' shortest: Ru–Al 11.8 per nm² at 2.36–2.74 Å, Ru–Ti 26.6 per nm² at 2.58–3.03 Å", "structure": {"cell_A": [[4.11, 0.0, 0.0], [0.0, 8.219, 0.0], [0.0, 0.0, 35.84]], "symbols": "Ti Ti N Ti Al Ti Ti N Ti Al Ti Ti N Ti Al Ti Ti N Ti Al Ti Ti N Ti Al Ti Ti N Ti Al Ru Ru Ru Ru Ru Ru Ru Ru Ru Ru Ru Ru Ru Ru Ru Ru Ru Ru Ru Ru Ru Ru Ru Ru Ru Ru Ru Ru Ru Ru", "substrate_atoms": 30, "positions_from_the_learned_potential_A": [[4.11, 2.06, 7.11], [2.05, 8.22, 7.11], [2.05, 2.05, 6.78], [2.05, 2.06, 8.98], [4.11, 0.0, 8.97], [4.1, 2.05, 11.03], [2.05, 0.0, 11.03], [2.05, 2.06, 11.03], [2.06, 2.06, 13.08], [4.11, 0.01, 13.05], [4.1, 2.05, 15.1], [2.05, 0.01, 15.05], [2.05, 2.06, 15.23], [2.06, 2.02, 17.38], [4.11, 8.12, 16.93], [4.11, 6.17, 7.11], [2.05, 4.11, 7.11], [2.05, 6.16, 6.78], [2.05, 6.17, 8.98], [4.11, 4.11, 8.97], [4.1, 6.16, 11.03], [2.05, 4.11, 11.03], [2.05, 6.17, 11.03], [2.05, 6.16, 13.05], [4.11, 4.1, 13.05], [4.11, 6.16, 15.07], [2.06, 4.1, 15.06], [2.05, 6.17, 15.1], [2.05, 6.17, 17.19], [4.11, 4.21, 16.93], [2.05, 7.56, 29.06], [4.11, 6.19, 28.37], [2.05, 6.19, 26.83], [4.11, 4.82, 26.05], [2.05, 7.56, 24.47], [4.11, 6.19, 23.67], [2.05, 6.19, 22.04], [4.11, 4.83, 21.31], [2.05, 7.57, 19.73], [4.11, 6.18, 18.75], [2.05, 2.08, 29.06], [4.11, 0.71, 28.37], [2.05, 0.71, 26.83], [4.11, 7.56, 26.05], [2.05, 2.08, 24.47], [4.11, 0.69, 23.71], [2.05, 0.67, 22.15], [4.11, 7.55, 21.3], [2.05, 2.08, 19.94], [4.1, 0.8, 19.13], [2.05, 4.82, 29.06], [4.11, 3.45, 28.37], [2.05, 3.45, 26.83], [4.11, 2.08, 26.05], [2.05, 4.82, 24.47], [4.11, 3.47, 23.71], [2.05, 3.49, 22.16], [4.11, 2.08, 21.48], [2.05, 4.8, 19.74], [4.1, 3.37, 19.13]], "relaxed_positions_A": [[4.11, 2.06, 7.11], [2.05, 8.22, 7.11], [2.05, 2.05, 6.78], [2.05, 2.06, 8.98], [4.11, 0.0, 8.97], [4.1, 2.05, 11.03], [2.05, 0.0, 11.03], [2.05, 2.06, 11.03], [2.05, 2.06, 13.1], [4.11, 0.01, 13.07], [4.11, 2.05, 15.13], [2.05, 0.0, 15.09], [2.05, 2.06, 15.24], [2.05, 2.02, 17.41], [4.11, 8.1, 17.0], [4.11, 6.17, 7.11], [2.05, 4.11, 7.11], [2.05, 6.16, 6.78], [2.05, 6.17, 8.98], [4.11, 4.11, 8.97], [4.1, 6.16, 11.03], [2.05, 4.11, 11.03], [2.05, 6.17, 11.03], [2.05, 6.16, 13.06], [4.11, 4.1, 13.07], [4.11, 6.16, 15.06], [2.05, 4.1, 15.1], [2.05, 6.16, 15.13], [2.05, 6.17, 17.24], [4.11, 4.23, 17.0], [2.05, 7.55, 29.15], [4.11, 6.18, 28.46], [2.05, 6.18, 26.92], [4.11, 4.81, 26.14], [2.05, 7.56, 24.56], [4.11, 6.19, 23.75], [2.05, 6.19, 22.13], [4.11, 4.83, 21.38], [2.05, 7.55, 19.82], [4.11, 6.18, 18.92], [2.05, 2.07, 29.15], [4.11, 0.7, 28.46], [2.05, 0.7, 26.92], [4.11, 7.55, 26.14], [2.05, 2.08, 24.56], [4.11, 0.69, 23.79], [2.05, 0.67, 22.23], [4.11, 7.54, 21.37], [2.05, 2.08, 20.0], [4.11, 0.8, 19.19], [2.05, 4.81, 29.15], [4.11, 3.44, 28.46], [2.05, 3.44, 26.92], [4.11, 2.07, 26.14], [2.05, 4.82, 24.56], [4.11, 3.46, 23.79], [2.05, 3.49, 22.23], [4.11, 2.08, 21.54], [2.05, 4.82, 19.83], [4.11, 3.36, 19.2]], "largest_force_eV_per_A": 0.056}, "run_times": ["structure search with the learned potential PET-MAD and D3 (60 atoms): 147 s on 16 vCPUs (AMD EPYC).", "r²SCAN+rVV10 relaxation of a slab in our DFT code, 5 runs (30 to 60 atoms): 21 to 113 s each on 16 vCPUs (AMD EPYC, Intel Xeon).", "r²SCAN+rVV10 single point of a slab in our DFT code, 5 runs (30 to 60 atoms): 13 to 146 s each on 16 vCPUs (AMD EPYC, Intel Xeon)."]}